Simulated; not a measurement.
{"formula": "C13H13NO3S", "space_group": "P2_1", "property": "effective masses", "method": {"name": "r²SCAN+rVV10 without spin–orbit coupling or phonons, as the bare bands' conductivity masses, averaged over each edge's carriers at 300 K", "program": "The DFT code and BoltzTraP2 26.3.1"}, "notes": ["A carrier's mass is the harmonic mean over directions.", "The distance to the next band is the least at one k-point, among the states within 0.1 eV of the edge.", "A density-of-states mass gives the effective density of states at 300 K, and can lie under the conductivity mass where a band isn't parabolic.", "Values are capped at 50 mₑ. A heavier mass is only rough, and the interpolation's noise can make it far too light.", "Coordinates of k are in the reciprocal axes of the conventional cell.", "The remaining notes are on the crystal's structure and ground state.", "In a crystal of molecules, the gap in r²SCAN+rVV10 was typically 35 to 45% narrower than by G₀W₀ in our tests."], "caution": "Some of these results are doubtful; see the notes after them.", "values": {"electron_mass_mₑ": 6.9, "electron_masses_by_direction_mₑ": {"along a": 2.6, "along b": 21, "normal to the ab plane": "over 50"}, "electron_density_of_states_mass_mₑ": 11, "effective_density_of_conduction_states_at_300_K_per_cm3": 9.2e+20, "conduction_bottom_at": "near k = (0.5, 0.25, −0.5)", "distance_to_the_next_conduction_band_eV": 0.0, "hole_mass_mₑ": 13, "hole_masses_by_direction_mₑ": {"along b": 7.2, "along a": 11, "normal to the ab plane": "over 50"}, "hole_density_of_states_mass_mₑ": 8.1, "effective_density_of_valence_states_at_300_K_per_cm3": 5.8e+20, "valence_top_at": "zone-boundary point k = (0, 0, 0.5)", "distance_to_the_next_valence_band_eV": 0.0}, "structure": {"cell": {"a": 5.316, "b": 7.881, "c": 14.201, "beta": 94.62}, "sites": [["C", "2a", 0.0655, 0.0021, 0.2244], ["C", "2a", 0.0889, 0.853, 0.1738], ["C", "2a", 0.0742, 0.2182, 0.8133], ["C", "2a", 0.1234, 0.5184, 0.7139], ["C", "2a", 0.1685, 0.8841, 0.5284], ["C", "2a", 0.1872, 0, 0.6026], ["C", "2a", 0.2619, 0.2343, 0.7505], ["C", "2a", 0.2871, 0.3843, 0.7009], ["C", "2a", 0.3575, 0.7649, 0.5186], ["C", "2a", 0.3465, 0.1754, 0.0201], ["C", "2a", 0.3979, 0.9951, 0.6672], ["C", "2a", 0.4119, 0.376, 0.3412], ["C", "2a", 0.4332, 0.2617, 0.4157], ["H", "2a", 0.0033, 0.8877, 0.4784], ["H", "2a", 0.0387, 0.0916, 0.6104], ["H", "2a", 0.1459, 0.6368, 0.6767], ["H", "2a", 0.1917, 0.1071, 0.2145], ["H", "2a", 0.2302, 0.8398, 0.1235], ["H", "2a", 0.1795, 0.1909, 0.0588], ["H", "2a", 0.2498, 0.3757, 0.2898], ["H", "2a", 0.2852, 0.1691, 0.4227], ["H", "2a", 0.3435, 0.6742, 0.461], ["H", "2a", 0.3815, 0.2931, 0.9828], ["H", "2a", 0.4358, 0.3948, 0.6531], ["H", "2a", 0.4655, 0.0062, 0.9207], ["H", "2a", 0.4899, 0.6482, 0.9308], ["O", "2a", 0.0697, 0.885, 0.8242], ["O", "2a", 0.1559, 0.5556, 0.0615], ["O", "2a", 0.4329, 0.1044, 0.7429], ["N", "2a", 0.3091, 0.031, 0.9555], ["S", "2a", 0.0568, 0.0328, 0.883]], "relaxed_in": "r²SCAN+rVV10", "starting_structure": "a measured one from the Crystallography Open Database"}, "ground_state": {"method": "r²SCAN+rVV10", "program": "dft", "energy_above_hull_meV_per_atom": 233, "magnetic_order": "none"}, "notes_on_the_results": {"notes": ["Electrons, whose edge lies at a point near k = (0.5, 0.25, −0.5): 2.62 mₑ along a, 21.0 along b and 160 normal to the ab plane, with a harmonic mean of 6.88. Their density-of-states mass, with all bands and valleys, is 11.0 mₑ. At the edge's own wavevector, the next band lies 0.03 eV higher. Among the states within 0.1 eV of the edge, that vertical distance falls to zero.", "Holes, whose edge lies at the zone-boundary point k = (0, 0, 0.5): 7.19 mₑ along b, 10.8 along a and 250 normal to the ab plane, with a harmonic mean of 12.7. Their density-of-states mass, with all bands and valleys, is 8.08 mₑ. At the edge's own wavevector, the next band lies 0.08 eV lower. Among the states within 0.1 eV of the edge, that vertical distance falls to zero.", "HSE06 puts the valence top at Γ, so the holes' masses may differ from these."], "on_the_method": {"known_error": "We have no test on crystals of molecules or on bands as narrow as its electrons' and holes', whose masses depend strongly on the functional, and whose real carriers often hop as small polarons."}}, "run_times": {"this_property": ["r²SCAN+rVV10 single point with band energies, 6 runs (62 atoms, 20 k-points): from 14 s (bands at 33 k-points) to 3.4 min (bands at 320 k-points) on 16 vCPUs, summing to 8.0 min.", "BoltzTraP2, band interpolation and Boltzmann transport (62 atoms, 6 bands, 245 irreducible k-points): 4 s on 4 vCPUs (AMD EPYC).", "Together these used 2.1 vCPU-hours."]}}